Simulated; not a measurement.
{"formula": "W3MoTe6Se2", "space_group": "P3m1", "property": "band gap under pressure", "method": {"name": "r²SCAN+rVV10, from cells of slightly less and more volume with the shape and atoms relaxed, at 0 K", "program": "dft", "known_error": "In our tests of r²SCAN on nine mostly stiff crystals without moments, the gap's dE/d ln V was on average 1.0 eV from the measured one and its dE/dP 7 meV per GPa, though a soft crystal's error per GPa can be many times that."}, "notes": ["Its molecules, chains or layers are only weakly bound to one another, so the modulus, and any slope per GPa, is rough.", "The remaining notes are on the crystal's structure and ground state.", "The ground state's two gaps alone don't show whether spin–orbit coupling has inverted the bands.", "With spin–orbit coupling a gap in r²SCAN+rVV10 is usually too narrow, unless the bands are inverted, so it needn't be nearer the real one than the gap without."], "caution": "Some of these results are doubtful; see the notes after them.", "structure": {"cell": {"a": 3.474, "c": 27.931}, "sites": [["W", "1a", 0, 0, 0], ["W", "1a", 0, 0, 0.4999], ["W", "1b", "1/3", "2/3", 0.7432], ["Mo", "1b", "1/3", "2/3", 0.2566], ["Te", "1a", 0, 0, 0.1914], ["Te", "1a", 0, 0, 0.3217], ["Te", "1a", 0, 0, 0.6779], ["Te", "1a", 0, 0, 0.8086], ["Te", "1b", "1/3", "2/3", 0.0654], ["Te", "1b", "1/3", "2/3", 0.9346], ["Se", "1b", "1/3", "2/3", 0.4423], ["Se", "1b", "1/3", "2/3", 0.5575]], "relaxed_in": "r²SCAN+rVV10", "starting_structure": "a calculated one from the Alexandria database"}, "values": {"gap_slope_with_pressure_meV_per_GPa": 33.3, "gap_slope_with_log_volume_eV": -1.16, "least_direct_gap_slope_with_log_volume_eV": -1.16, "hydrostatic_bulk_modulus_GPa": 34.9}, "ground_state": {"method": "r²SCAN+rVV10", "program": "dft", "energy_above_hull_meV_per_atom": 42, "band_gap_eV": 0.37, "band_gap_with_spin_orbit_eV": 0.17, "magnetic_order": "none"}, "notes_on_the_results": {"notes": ["With 1% less and more volume (steps of 0.01 in ln V), and the shape and atoms relaxed, the pressure changes by +0.37 and −0.33 GPa, which is a bulk modulus of 34.9 GPa. Each 1% of volume changes a by 0.14% and c by 0.72%.", "The r²SCAN+rVV10 gap changes by +12 meV when squeezed and by −12 meV when stretched, so dE/d ln V is −1.16 eV and dE/dP is 33.3 meV per GPa.", "The gap stays direct, so the least direct gap has nearly the same slope.", "Spin–orbit coupling more than halves the gap in r²SCAN+rVV10, so these values, which leave it out, may be far off.", "The remaining notes are on the crystal's structure and ground state.", "In r²SCAN+rVV10, a gap as narrow as this crystal's is often half the real one, or less."]}, "run_times": {"this_property": ["r²SCAN+rVV10 relaxation in a fixed cell, 5 runs (12 atoms, 144 k-points): from 11 s (1 step) to 24 s (5 steps) on 16 vCPUs (AMD EPYC), summing to 81 s.", "r²SCAN+rVV10 single point with band energies, 3 runs (12 atoms, 144 k-points): from 10 s (bands at 23 k-points) to 12 s (bands at 27 k-points) on 16 vCPUs (AMD EPYC), summing to 33 s.", "Together these used 30 vCPU-minutes."]}}